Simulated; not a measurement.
{"formula": "Cs2CrCl2F4", "space_group": "I4/mmm", "property": "magnetic ground state among collinear orders", "method": {"name": "r²SCAN+U+rVV10 (U = 1 eV on Cr)", "program": "dft", "known_error": "On oxides and halides with a U in our tests, it told rightly whether a magnet has a net moment or is an antiferromagnet in 158 of 184, missed measured ordered moments by 0.3 μB on average, and gave an order to 10 of 11 that really have none. Its competing phases and elements may have used any of our builds. Put on one zero, their energies agreed within 0.13 meV per atom in nine of ten, but about one magnetic run in fifty ended in another state."}, "notes": ["The moments are spins alone, and a site's is that within a sphere whose radius is about 0.4 of its atom's shortest bond.", "In our tests on five chlorides and bromides, the gap in r²SCAN with a U was up to 1.5 eV too narrow. We have tested no fluoride, whose gap may be several eV too narrow."], "caution": "Some of these results are doubtful; see the notes after them.", "values": {"magnetic_order": "ferromagnetic", "kind_of_order_is_decided_in_this_method": false, "net_moment_μB_per_formula_unit": 2.0, "magnetisation_T": 0.12, "site_moments_μB": {"Cr": 1.61}, "list_of_orders": [{"order": "spins opposed in half of the Cr–Cr pairs at 6.39 Å and half at 6.89 Å", "energy_meV_per_magnetic_atom": -0.3}, {"order": "spins opposed in all of the Cr–Cr pairs at 6.39 Å and none at 6.89 Å", "energy_meV_per_magnetic_atom": -0.3}, {"order": "spins opposed in half of the Cr–Cr pairs at 6.39 Å and all at 6.89 Å", "energy_meV_per_magnetic_atom": -0.2}, {"order": "parallel spins", "energy_meV_per_magnetic_atom": 0}]}, "structure": {"cell": {"a": 6.891, "c": 8.261}, "sites": [["Cs", "4d", 0, 0.5, 0.25], ["Cr", "2a", 0, 0, 0], ["Cl", "4e", 0, 0, 0.2824], ["F", "8h", 0.1857, 0.1857, 0]], "relaxed_in": "r²SCAN+U+rVV10 (U = 1 eV on Cr)", "starting_structure": "a calculated one, made by putting other elements into a structure from the Materials Project or the Crystallography Open Database and relaxing it with the learned potential PET-OMat"}, "ground_state": {"method": "r²SCAN+U+rVV10", "program": "dft", "energy_above_hull_meV_per_atom": 51}, "notes_on_the_results": {"notes": ["By their coarse meshes of k-points, the list's energies can be several meV off.", "The lowest orders that were compared lie within 1 meV per magnetic atom of each other, so in this method the crystal would order only below about 10 K, if at all, unless other pairs of spins couple more strongly.", "The magnetic order is undecided, since the lowest states are too close to rank with confidence. One of them has opposed spins and no net moment, and the values are for another.", "No state is clearly lower than this one, of those found from nine collinear starts. The list's distances and energies, per Cr, are from rougher runs with fewer k-points, on the structure relaxed from parallel spins. With the full k-points, and relaxed only where that promised a gain, the best other state lies 0.3 meV per Cr lower. That is so slight that parallel spins are shown by convention. The gap depends on the order: in r²SCAN+U+rVV10 and on the same k-points, another state, with opposed spins and no net moment, has a gap that is 0.08 eV wider. The list leaves out the state without moments, which lies at +2037.", "The electrons with a U may settle in several states, and this is the lowest that a search found in this cell."]}}